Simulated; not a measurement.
{"formula": "ThCo", "space_group": "Cmcm", "property": "orbital make-up of the electronic states", "method": {"name": "r²SCAN, with Löwdin's projections of the states", "program": "our DFT code", "known_error": "In our tests on 61 crystals, our DFT code and VASP agreed within 0.05 eV on a centre and 1 point on a share nine times in ten, but another choice of orbitals often changes a share by 10 to 60% of itself, and typically moves a centre by 0.1 eV, or by 0.3 for an early metal's d and 0.7 for a metal's p."}, "notes": ["Our DFT code projects the states on free atoms' orbitals, made orthogonal by Löwdin's method, and our own script averages over energy, so counts and shares are approximate.", "A shell's centre is the mean energy of the middle 80% of its filled states, over all its element's atoms, and its marks are the means around their 10% and 90% points. Its count includes its share of the bonds, so a formally empty shell has one too.", "Energies are from the Fermi level, and states are counted down to −12 eV, or −17 for Th 6d. A shell may have gaps between its marks, so its centre is a mean and needn't be a level. Weight in a distant band can pull a mark far out, and the centre too.", "Densities of states are of both spins, and are converged to about 5%, except beside narrow peaks and in dips. Those at the Fermi level are averaged over about 0.1 eV, so beside a steep edge they take in its tail.", "The rest of the states lies in shells that aren't named, such as most elements' outer s, or in no orbital, as between the atoms. Most metals' empty p shells aren't projected on, so their neighbours' counts and shares take in part of that weight.", "The d shell of Th is wide enough to take in part of the neighbours' states, so its weight in the filled states and at the Fermi level can be too high.", "The f shell of Th is empty in the free atom, so its count is mixed in from other states, and its weight in the filled states and at the Fermi level depends much on the projection.", "These states are calculated without spin–orbit coupling, which would split Th 5f and Th 6d."], "caution": "The crystal's structure or ground state is in some doubt; see the notes after the results.", "structure": {"cell": {"a": 3.691, "b": 11.252, "c": 3.933}, "sites": [["Th", "4c", 0, 0.1322, 0.25], ["Co", "4c", 0, 0.4088, 0.25]], "relaxed_in": "r²SCAN", "starting_structure": "a measured one from the Crystallography Open Database"}, "values": {"filled_shells": {"Th 6d": {"electrons_per_atom": 3.0, "centre_eV": -2.32, "lower_mark_eV": -3.8, "upper_mark_eV": -0.7}, "Th 5f": {"electrons_per_atom": 0.6, "centre_eV": -1.53, "lower_mark_eV": -2.8, "upper_mark_eV": -0.4}, "Co 3d": {"electrons_per_atom": 7.9, "centre_eV": -1.71, "lower_mark_eV": -2.8, "upper_mark_eV": -0.9}}, "states_at_the_fermi_level_per_eV_per_atom": 0.65, "mean_states_per_eV_per_atom_in_ranges_from_the_fermi_level": {"−1.5 to 0 eV": 1.52, "−0.3 to 0 eV": 0.63, "0 to 0.3 eV": 0.65, "0 to 1.5 eV": 0.98}, "shares_at_the_fermi_level_percent": {"Th 6d": 38, "Co 3d": 30, "Th 5f": 13, "the rest": 20}, "states_at_the_fermi_level_per_eV_per_atom_of_its_element": {"Th 6d": 0.49, "Th 5f": 0.17, "Co 3d": 0.39}}, "ground_state": {"method": "r²SCAN", "program": "our DFT code", "energy_above_hull_meV_per_atom": 0, "magnetic_order": "none"}, "notes_on_the_results": {"notes": ["Within 1.5 eV of the Fermi level the density of states, per eV and atom and averaged over about 0.1 eV, is highest (2.91) at −1.10 eV. It stays above half of that from −2.68 to −0.88 eV. Within 1.5 eV of the Fermi level it is lowest (0.61) at −0.60 eV.", "The remaining notes are on the crystal's structure and ground state.", "Only estimates put some other structures of this formula higher, so one may still be lower. They rest partly on a stored DFT result in our DFT code's r²SCAN, and partly on structures that a learned potential relaxed, and DFT didn't."]}, "run_times": {"this_property": ["Our DFT code, r²SCAN single point with density of states (4 atoms, 900 k-points, 6,137-point k-mesh for the density of states): 17 s on 16 vCPUs (AMD EPYC)."]}}